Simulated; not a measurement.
{"formula": "MnAu6Zn2", "space_group": "C2/c", "property": "relaxed structure and formation energy", "method": {"name": "r²SCAN", "program": "dft", "known_error": "On magnetic metals in our tests, it missed measured formation enthalpies by 0.08 eV per atom and volumes by 2% on average. Its competing phases and elements may have used any of our builds. Put on one zero, their energies agreed within 0.13 meV per atom in nine of ten, but about one magnetic run in fifty ended in another state."}, "notes": ["A learned potential took the relaxation's first steps, and DFT finished it. No distortion of lower symmetry was looked for, except any that an order of spins or orbitals brings, so the crystal may be unstable against one.", "The values with spin–orbit coupling rest on a further run, with no atom moved and the spins started along c. All the others leave it out.", "The hull is built from a list of measured and predicted phases of these elements, in the same method. Most of those were relaxed by a learned potential and then loosely by DFT, which in a few left the potential's cell as it was.", "In our tests the cohesive energies of 22 transition metals missed by 0.4 eV per atom on average, and a compound carries its elements' errors in proportion.", "The states at the Fermi level are averaged over about 0.1 eV.", "A label such as Au1 counts that element's sites, in the structure's order.", "The formation energy is relative to antiferromagnetic δ-Mn (lower in r²SCAN than its usual form), fcc Au and hcp Zn.", "Our list of phases has no other structure of this formula, so none was compared.", "r²SCAN can give a metal moments that are too large, or that the real one lacks, and can choose the wrong order."], "structure": {"cell": {"a": 12.449, "b": 9.467, "c": 5.116, "beta": 94.26}, "sites": [["Mn", "4e", 0, 0.116, 0.25], ["Au", "8f", 0.0524, 0.3693, 0.5083], ["Au", "8f", 0.1159, 0.1309, 0.8065], ["Au", "8f", 0.223, 0.1339, 0.3248], ["Zn", "8f", 0.1652, 0.3836, 0.091]], "relaxed_in": "r²SCAN", "before_relaxation": {"source": "a calculated one from the Alexandria database", "space_group": "C2/c", "cell": {"a": 12.906, "b": 9.638, "c": 4.998, "beta": 97.27}, "sites": [["Mn", "4e", 0, 0.1216, 0.25], ["Au", "8f", 0.0566, 0.3742, 0.5161], ["Au", "8f", 0.1116, 0.1248, 0.7998], ["Au", "8f", 0.2224, 0.1306, 0.3352], ["Zn", "8f", 0.1647, 0.3754, 0.084]]}}, "values": {"formation_energy_eV_per_atom": -0.182, "energy_above_hull_meV_per_atom": 36, "cohesive_energy_eV_per_atom": 3.15, "band_gap_eV": 0.0, "states_at_fermi_level_per_eV_per_atom": 0.23, "unenhanced_sommerfeld_coefficient_mJ_per_K2_per_mol_of_atoms": 0.54, "density_g_per_cm3": 15.11, "volume_Å3_per_atom": 16.7, "magnetic_order": "antiferromagnetic", "kind_of_order_is_decided_in_this_method": true, "net_moment_μB_per_formula_unit": 0.0, "formation_energy_with_spin_orbit_eV_per_atom": -0.191, "band_gap_with_spin_orbit_eV": 0.0, "states_at_fermi_level_with_spin_orbit_per_eV_per_atom": 0.23, "dimensions_of_bonding": 3, "is_polar": false, "nearest_neighbours_Å": {"Au–Zn": 2.63, "Mn–Au": 2.75}, "neighbours": {"Mn": "10 Au at 2.75 to 3.10 Å", "Au1": "4 Zn (3 at 2.64 to 2.74 and 1 at 3.20 Å), 1 Mn at 2.79 Å and 7 Au (5 at 2.80 to 2.88 and 2 at 3.26 to 3.27 Å)", "Au2": "2 Zn at 2.74 and 2.84 Å, 3 Mn (1 at 2.75, 1 at 2.78 and 1 at 3.10 Å) and 7 Au at 2.80 to 3.27 Å", "Au3": "4 Zn (3 at 2.63 to 2.77 and 1 at 3.21 Å), 1 Mn at 2.78 Å and 6 Au at 2.84 to 3.10 Å", "Zn": "10 Au (8 at 2.63 to 2.84 and 2 at 3.20 to 3.21 Å)"}, "shortest_distances_of_other_pairs_Å": {"Mn–Mn": 3.37, "Zn–Zn": 3.38, "Mn–Zn": 3.4}, "lowest_mixture_of_other_formulas": [{"formula": "Au5Zn3", "space_group": "Ibam", "share_of_atoms": 0.444, "formation_energy_eV_per_atom": -0.192, "structure_is_from": "the Materials Project"}, {"formula": "MnAu2", "space_group": "I4/mmm", "share_of_atoms": 0.333, "formation_energy_eV_per_atom": -0.299, "structure_is_from": "the Materials Project"}, {"formula": "Au3Zn", "space_group": "Cmce", "share_of_atoms": 0.222, "formation_energy_eV_per_atom": -0.149, "structure_is_from": "the Materials Project"}], "energy_above_that_mixture_meV_per_atom": 36}, "notes_on_the_results": {"notes": ["Its electrons could fill whole bands, but these overlap the next by at least 1.70 eV."]}, "run_times": {"relaxation_and_ground_state": ["The learned potential PET-OMat, first guess at the structure, which DFT may not use (18 atoms): 9 s on 4 vCPUs (AMD EPYC).", "r²SCAN single point (18 atoms, 36 k-points, spin-polarised): 43 s on 4 vCPUs (Intel Xeon).", "r²SCAN single point, 20 runs (spin-polarised): from 13 s (18 atoms, 128 k-points, light settings) to 2.3 min (72 atoms, 32 k-points, light settings) on 16 vCPUs, summing to 17 min.", "r²SCAN relaxation, 3 runs (spin-polarised): from 57 s (18 atoms, 144 k-points, 7 steps) to 6.1 min (36 atoms, 144 k-points, 14 steps) on 16 vCPUs (Intel Xeon), summing to 11 min.", "r²SCAN single point with band energies (36 atoms, 144 k-points, bands at 144 k-points, spin-polarised): 4.0 min on 16 vCPUs (Intel Xeon).", "r²SCAN single point with density of states (36 atoms, 45 k-points, 360-point k-mesh for the density of states, spin-polarised): 77 s on 16 vCPUs (AMD EPYC).", "r²SCAN+SOC single point with density of states (36 atoms, 45 k-points, 360-point k-mesh for the density of states): 8.4 min on 16 vCPUs (Intel Xeon).", "Together these used 11 vCPU-hours."]}}